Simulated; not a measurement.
{"formula": "LiCaP", "space_group": "Pnma", "property": "electric field gradients and quadrupole couplings", "method": {"name": "r²SCAN", "program": "dft", "known_error": "In our tests on 74 crystals, 83 quadrupole couplings of various elements lay typically 10% from the measured ones, and within 25% four times in five, though small ones can be far off."}, "notes": ["The gradients are for atoms at rest. Vzz is the tensor's principal value of largest size. A coupling is the size of eQVzz/h, for the isotope's tabulated quadrupole moment Q (Stone, IAEA, INDC(NDS)-0833, 2021).", "The remaining notes are on the crystal's structure and ground state.", "The gap in r²SCAN is typically 20 to 30% too narrow, by our tests."], "caution": "The crystal's structure or ground state is in some doubt; see the notes after the results.", "structure": {"cell": {"a": 7.057, "b": 4.191, "c": 7.711}, "sites": [["Li", "4c", 0.1465, 0.25, 0.0677], ["Ca", "4c", 0.0151, 0.25, 0.6967], ["P", "4c", 0.2688, 0.25, 0.3971]], "relaxed_in": "r²SCAN", "starting_structure": "a calculated one from the Materials Project"}, "values": {"sites": {"Li": {"Vzz_1e21_V_per_m2": -0.039, "asymmetry": 0.79, "Vzz_axis": "along b", "isotope": "7Li", "quadrupole_coupling_size_MHz": 0.038, "highest_NQR_line_MHz": 0.021}, "Ca": {"Vzz_1e21_V_per_m2": 1.7, "asymmetry": 0.15, "isotope": "43Ca", "quadrupole_coupling_size_MHz": 1.68, "highest_NQR_line_MHz": 0.359}, "P": {"Vzz_1e21_V_per_m2": 1.74, "asymmetry": 0.04}}}, "ground_state": {"method": "r²SCAN", "program": "dft", "energy_above_hull_meV_per_atom": 0, "magnetic_order": "none"}, "notes_on_the_results": {"notes": ["The remaining notes are on the crystal's structure and ground state.", "Only estimates put some other structures of this formula higher, so one may still be lower. They rest partly on a stored DFT result in the DFT code's r²SCAN+rVV10, shifted by a fit to the scale of the DFT code's r²SCAN, and partly on a structure that a learned potential relaxed, and DFT didn't."]}, "run_times": {"this_property": ["r²SCAN single point with electric field gradients (12 atoms, 168 k-points): 5 s on 4 vCPUs (AMD EPYC)."]}}